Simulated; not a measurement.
{"formula": "Fe4Co3", "space_group": "Cm", "property": "magnetic ground state among collinear orders", "method": {"name": "r²SCAN", "program": "dft", "known_error": "On metals of V to Ni other than oxides and halides in our tests, it told rightly whether a magnet has a net moment or is an antiferromagnet in 82 of 96, made strong magnets' net moments 14% too large on average, and gave moments to 13 of 22 that have no magnetic order. Its competing phases and elements may have used any of our builds. Put on one zero, their energies agreed within 0.13 meV per atom in nine of ten, but about one magnetic run in fifty ended in another state."}, "notes": ["The moments are spins alone, and a site's is that within a sphere whose radius is about 0.4 of its atom's shortest bond.", "A label such as Fe1 counts that element's sites, in the structure's order.", "Moments that are too large can reverse the polarisation's sign, as they do in iron.", "r²SCAN puts the magnetic metals Cr, Fe and Co too low in energy beside many of their compounds, so one that has been made can seem unstable, most of all where that element is among its competing phases.", "In our tests r²SCAN made most magnetic metals' net moments too large, a few by over half. A weak moment can be several times too large, and even a large one may not be real."], "caution": "Some of these results are doubtful; see the notes after them.", "values": {"magnetic_order": "ferromagnetic", "kind_of_order_is_decided_in_this_method": true, "net_moment_μB_per_formula_unit": 16.69, "magnetisation_T": 2.43, "site_moments_μB": {"Fe1": 2.91, "Fe2": 2.96, "Fe3": 2.9, "Fe4": 2.83, "Co1": 1.99, "Co2": 1.99, "Co3": 2.02}, "spin_polarisation_at_fermi_level_percent": -37, "list_of_orders": [{"order": "parallel spins", "energy_meV_per_magnetic_atom": 0}, {"order": "spins opposed in none of the Co1–Fe4 pairs at 2.44 Å, none of the Co3–Fe3 pairs at 2.44 Å, none of the Co2–Fe2 pairs at 2.45 Å, all of the Co1–Co3 pairs at 2.45 Å, none of the Co2–Fe1 pairs at 2.45 Å and none of the Co1–Fe1 pairs at 2.45 Å", "energy_meV_per_magnetic_atom": 171}, {"order": "spins opposed in none of the Co1–Fe4 pairs at 2.44 Å, none of the Co3–Fe3 pairs at 2.44 Å, none of the Co2–Fe2 pairs at 2.45 Å, none of the Co1–Co3 pairs at 2.45 Å, all of the Co2–Fe1 pairs at 2.45 Å and none of the Co1–Fe1 pairs at 2.45 Å", "energy_meV_per_magnetic_atom": 182}, {"order": "spins opposed in all of the Co1–Fe4 pairs at 2.44 Å, none of the Co3–Fe3 pairs at 2.44 Å, none of the Co2–Fe2 pairs at 2.45 Å, none of the Co1–Co3 pairs at 2.45 Å, none of the Co2–Fe1 pairs at 2.45 Å and all of the Co1–Fe1 pairs at 2.45 Å", "energy_meV_per_magnetic_atom": 194}]}, "structure": {"cell": {"a": 8.963, "b": 2.829, "c": 6.366, "beta": 97.89}, "sites": [["Fe", "2a", 0, 0, 0], ["Fe", "2a", 0.1419, 0, 0.4304], ["Fe", "2a", 0.2821, 0, 0.8491], ["Fe", "2a", 0.7172, 0, 0.1427], ["Co", "2a", 0.4287, 0, 0.2853], ["Co", "2a", 0.5685, 0, 0.7131], ["Co", "2a", 0.8561, 0, 0.5686]], "relaxed_in": "r²SCAN", "starting_structure": "a calculated one from the Alexandria database"}, "ground_state": {"method": "r²SCAN", "program": "dft", "energy_above_hull_meV_per_atom": 61}, "notes_on_the_results": {"notes": ["By their coarse meshes of k-points, the list's energies can be several meV off.", "The polarisation is averaged over about 0.1 eV, and is negative since it favours the minority spin.", "Another structure of this formula, one from Alexandria in space group I4/mmm, lies 55 meV per atom below the crystal.", "This is the lowest state found from 47 collinear starts. The list's distances and energies, per Fe or Co atom, are from rougher runs with fewer k-points, on the structure relaxed from parallel spins. With the two compared states relaxed and with the full k-points, the best other state lies 160 meV per Fe or Co atom higher. The list leaves out further states, from +187 up."]}}